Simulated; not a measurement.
{"step": "CHCCHC* → CCHCC* + H*", "face": "Co(0001)", "about": "Part of a network of reactions for the thermal atomic layer deposition of Co on itself. The slab was cut from the crystal at rev-vdW-DF2's lattice (a = 2.478, c = 4.003 Å), and is 6.0 Å thick, with its lowest 50% of atoms held. It's a magnet in rev-vdW-DF2, with up to 1.7 μB on an atom, and the learned potentials that proposed its structures take no spin. In rev-vdW-DF2's tests of this slab with Cl, CO and an adatom, a finer k-mesh than the energies' moved an energy of adsorption by up to 0.02 eV (1.2%), a wider cell (where the site was the same) by 0.01 eV (0.7%), and more held layers by 0.02 eV (0.9%), where the percentages are of those energies' mean size. r²SCAN+rVV10 makes the clean slab a stronger magnet than rev-vdW-DF2 does (1.80 μB an atom against 1.67), and can stand apart on it: counted from CH₄ and H₂, it puts a C atom 0.67 eV higher, against at most 0.13 on the pure metals without spin.", "method": "Plane-wave PAW DFT in our DFT code. rev-vdW-DF2 made the structures and vibrations, from starts that learned potentials proposed, and r²SCAN+rVV10, optB88-vdW and RPBE are single points on those structures. optB88-vdW is close kin to rev-vdW-DF2, so their agreement shows little, and RPBE has no dispersion, so it binds large fragments too weakly. A star marks what is adsorbed. Each fragment is alone in its cell on a clean face, where a film that grows is crowded and rough. Energies are electronic, with no zero-point energy unless they say so. The slab is Co64, with its lowest 32 atoms held, in a cell of 0.85 nm² by 22.5 Å, with a dipole correction. Its k-mesh is 2×2 shifted for structures and 3×3 shifted for energies, which are extrapolated from a Gaussian smearing of 0.2 eV. Each energy had a search for lower electronic states. rev-vdW-DF2's also tested for a magnet, and the other methods have spin only where it found one. Wavenumbers are with the slab held still, so by the reduced mass the stretch of a bond to one of its atoms is too low, by up to about half where that atom is much the lighter. Reactants and products are each at their lowest found, and apart, from runs that aren't among those timed here. Atoms count as bonded within 1.22 times the sum of their covalent radii plus 0.1 Å, and hollows of different stacking aren't told apart.", "search": "The learned potential PET-MAD began 18 scans and 40 guesses with the bonds half made, and refined the lowest, which it also tried at 24 other places. Another learned potential climbed from 32 copies of the lowest tops. DFT tried 1 of the lowest paths, and a lower one may exist. Moves between sites and conformers are taken to be faster than the step. One calculator jumped between all these structures, which is the likely cause of any warning on its trajectory's energy.", "known_errors": ["Against 15 barriers of small molecules on Ru, Rh, Ir and NiAl, derived from measurements (three are those of functionals that match molecular beams, one of them RPBE), the mean absolute error was 0.41 eV (46% of the mean size) in rev-vdW-DF2, 0.50 (55%) in r²SCAN+rVV10, 0.35 (39%) in optB88-vdW and 0.16 (18%) in RPBE. On average rev-vdW-DF2 put the 7 from the gas 0.56 eV (77%) too low, the 5 splittings on the surface 0.29 eV (31%) too low and the 3 recombinations 0.28 eV (22%) too high. In rev-vdW-DF2, 29 differences between them of over 0.2 eV (0.87 on average) were 58% off, and 86% had the right sign. So rev-vdW-DF2 missed our pass mark (0.2 eV and 25%, with differences under 50% off and 85% right in sign). RPBE met it. Trends between faces are barely tested. No measured case had a halogen, a precursor or a large ligand, or was on Mo or a silicide.", "A random 162 steps were searched again on PET-MAD alone, about three times as hard and from another seed. In rev-vdW-DF2 its top was over 0.1 eV lower (about 14% of a typical barrier) in 24, and that much higher in 11. Only 10 of the lower ones were converged saddles that lead to the products, and those were at most 0.5 eV lower.", "As a test of the program alone, VASP made r²SCAN+rVV10 single points on the same structures for 1099 steps of smaller fragments without spin. Its barriers differed from our DFT code's by a mean 0.004 eV (0.6% of their mean size), and by at most 0.03."], "outcome": "The top is a saddle that was converged on DFT's forces, with a negative curvature along its mode. DFT relaxations from its two sides gave the structures before and after it. Those could stop at 0.05 eV/Å, so either may be a shelf and no true minimum.", "top_above_the_reactants_eV": {"rev-vdW-DF2": 1.17, "r²SCAN+rVV10": 1.31, "optB88-vdW": 1.19, "RPBE": 1.26, "range": "0.14 eV, 11% of their mean size (0.14 eV without RPBE)"}, "reaction_energy_eV": {"rev-vdW-DF2": 0.37, "r²SCAN+rVV10": 0.25, "optB88-vdW": 0.38, "RPBE": 0.41, "range": "0.16 eV, 45% of their mean size (0.13 eV without RPBE)", "signs": "agree"}, "rates": {"about": "By transition-state theory, at kT/h over the highest in free energy of the top and the two sides, with no tunnelling, diffusion or count of equivalent paths. Where two fragments meet, a constant is per site, and is to be multiplied by both coverages. The adsorbate's atoms vibrate harmonically on a rigid slab, with imaginary modes and those under 50 cm⁻¹ raised to that, which understates the entropy of what is loosely bound.", "°C": [200, 300, 400], "forward": {"rev-vdW-DF2_zero_point_change_to_the_top_eV": -0.15, "rev-vdW-DF2_prefactor_over_the_top_at_300_°C_per_s": "2.1e+13", "log10_rate_constant_per_s": {"rev-vdW-DF2": [2.4, 4.4, 5.8], "r²SCAN+rVV10": [0.9, 3.1, 4.7], "optB88-vdW": [2.2, 4.2, 5.6], "RPBE": [1.4, 3.6, 5.1], "range": [1.5, 1.3, 1.1], "range_without_RPBE": [1.5, 1.3, 1.1]}}, "backward": {"rev-vdW-DF2_zero_point_change_to_the_top_eV": -0.05, "rev-vdW-DF2_prefactor_over_the_top_at_300_°C_per_s": "2.1e+13", "log10_rate_constant_per_s": {"rev-vdW-DF2": [5.2, 6.7, 7.8], "r²SCAN+rVV10": [2.4, 4.4, 5.8], "optB88-vdW": [5.1, 6.6, 7.7], "RPBE": [4.7, 6.3, 7.4], "range": [2.8, 2.3, 2.0], "range_without_RPBE": [2.8, 2.3, 2.0]}}}, "in_rev-vdW-DF2": {"apart": {"CHCCHC*": "C to 3 Co (×3); C to 1 Co", "CCHCC*": "C to 3 Co (×3); C to 1 Co", "H*": "H to 3 Co"}, "along_the_path": {"before": {"eV_against_the_top_on_the_structures_mesh": -1.04, "parting_C5–H6_Å": 1.1, "bonded": "C to 3 Co (×3); C to 1 Co"}, "top": {"eV_against_the_top_on_the_structures_mesh": 0.0, "parting_C5–H6_Å": 1.69, "bonded": "C to 3 Co (×2); C to 1 Co; C to 2 Co; H to 1 Co"}, "after": {"eV_against_the_top_on_the_structures_mesh": -0.73, "parting_C5–H6_Å": 3.0, "bonded": "C to 3 Co (×3); C to 1 Co; H to 3 Co"}}, "at_the_top": {"bonds_to_the_slab_Å": {"C1–Co(s)": [1.87, 1.88, 1.94], "C2–Co(s)": [2.09], "C4–Co(s)": [1.95, 2.16], "C5–Co(s)": [1.82, 1.92, 1.96], "H6–Co(s)": [1.53]}, "own_bonds_Å": {"C1–C2": 1.43, "C2–H3": 1.1, "C2–C4": 1.42, "C4–C5": 1.36}, "bader_charge_e": -1.2, "bader_charges_e": {"C1": -0.5, "C2": -0.01, "H3": 0.08, "C4": -0.32, "C5": -0.41, "H6": -0.03}, "work_function_eV": {"clean": 5.21, "with_it": 4.83}, "d_band_centre_of_the_bonded_atoms_when_clean_eV": -1.39, "moment_of_the_cell_μB": {"clean": 106.89, "with_it": 102.97}, "largest_move_of_a_slab_atom_Å": 0.19, "wavenumbers_cm-1": "843i 180 208 285 313 371 386 403 493 503 612 791 933 1118 1241 1535 1778 3032", "structure_Å": "C1 0.00 0.00 1.30; C2 -1.16 0.28 2.09; H3 -1.18 0.96 2.94; C4 -2.34 -0.31 1.54; C5 -3.63 -0.60 1.22; H6 -4.89 -1.61 1.70; Co(s) 0.10 -1.39 0.04; Co(s) -1.25 0.85 0.07; Co(s) 1.27 0.76 0.14; Co(s) -2.39 -1.44 -0.05; Co(s) -3.71 0.87 0.00; Co(s) -4.92 -1.36 0.19"}}, "doubts": ["Some of these results are doubtful; see the notes after them."], "notes_on_the_results": {"doubts": ["CCHCC* changes the cell's moment by -3.0 μB in rev-vdW-DF2, but by -1.0 in r²SCAN+rVV10, so their magnetic states may differ.", "The top changes the cell's moment by -3.9 μB in rev-vdW-DF2, but by -1.6 in r²SCAN+rVV10, so their magnetic states may differ."]}, "run_times": ["a search for a fragment's poses with the learned potential PET-MAD (70 atoms): 312 s on 16 vCPUs (Intel Xeon).", "a search for a step's saddles with the learned potential PET-MAD (70 atoms): 593 s on 16 vCPUs (Intel Xeon).", "rev-vdW-DF2 search for a saddle and its ends in our DFT code, with the learned potential PET-MAD choosing the steps (70 atoms): 655 s on 16 vCPUs (AMD EPYC).", "rev-vdW-DF2 relaxation of a slab in our DFT code (64 atoms): 82 s on 16 vCPUs (Intel Xeon).", "rev-vdW-DF2 single point on a slab in our DFT code, with a search for lower electronic states, 3 runs (64 to 70 atoms): 138 to 294 s each on 16 vCPUs (AMD EPYC, Intel Xeon).", "r²SCAN+rVV10 single point on a slab in our DFT code, with a search for lower electronic states, 2 runs (64 to 70 atoms): 241 to 349 s each on 16 vCPUs (AMD EPYC).", "optB88-vdW single point on a slab in our DFT code, with a search for lower electronic states, 2 runs (64 to 70 atoms): 255 to 277 s each on 16 vCPUs (Intel Xeon).", "RPBE single point on a slab in our DFT code, with a search for lower electronic states, 2 runs (64 to 70 atoms): 124 to 275 s each on 16 vCPUs (AMD EPYC, Intel Xeon).", "searches for saddles and their ends with a learned potential, and not DFT (70 atoms): 12 s on one shared H100.", "rev-vdW-DF2 force constants of an adsorbate by finite differences in our DFT code (70 atoms): 781 s on 16 vCPUs (AMD EPYC)."]}